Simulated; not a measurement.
{"formula": "Nb4InC2N", "space_group": "P-6m2", "property": "relaxed structure and formation energy", "method": {"name": "r²SCAN", "program": "dft", "known_error": "On alloys and other crystals with few anions or none in our tests, it missed measured formation enthalpies by 0.05 eV per atom and volumes by 1.5% on average. Its competing phases and elements may have used any of our builds. Put on one zero, their energies agreed within 0.13 meV per atom in nine of ten, but about one magnetic run in fifty ended in another state."}, "notes": ["A learned potential took the relaxation's first steps, and DFT finished it. No distortion of lower symmetry was looked for, except any that an order of spins or orbitals brings, so the crystal may be unstable against one.", "The hull is built from a list of measured and predicted phases of these elements, in the same method. Most of those were relaxed by a learned potential and then loosely by DFT, which in a few left the potential's cell as it was.", "In our tests the cohesive energies of 22 transition metals missed by 0.4 eV per atom on average, and a compound carries its elements' errors in proportion.", "The states at the Fermi level are averaged over about 0.1 eV.", "A label such as Nb1 counts that element's sites, in the structure's order.", "Our list of phases has no other structure of this formula, so none was compared."], "structure": {"cell": {"a": 3.161, "c": 12.515}, "sites": [["Nb", "2g", 0, 0, 0.386], ["Nb", "2h", "1/3", "2/3", 0.1969], ["In", "1a", 0, 0, 0], ["C", "2i", "2/3", "1/3", 0.2879], ["N", "1d", "1/3", "2/3", 0.5]], "relaxed_in": "r²SCAN", "before_relaxation": {"source": "a calculated one from the Open Quantum Materials Database", "space_group": "P-6m2", "cell": {"a": 3.175, "c": 12.593}, "sites": [["Nb", "2g", 0, 0, 0.3858], ["Nb", "2h", "1/3", "2/3", 0.1968], ["In", "1a", 0, 0, 0], ["C", "2i", "2/3", "1/3", 0.2872], ["N", "1d", "1/3", "2/3", 0.5]]}}, "values": {"formation_energy_eV_per_atom": -0.737, "energy_above_hull_meV_per_atom": 40, "cohesive_energy_eV_per_atom": 6.76, "band_gap_eV": 0.0, "states_at_fermi_level_per_eV_per_atom": 0.38, "unenhanced_sommerfeld_coefficient_mJ_per_K2_per_mol_of_atoms": 0.9, "density_g_per_cm3": 8.04, "volume_Å3_per_atom": 13.54, "magnetic_order": "none", "dimensions_of_bonding": 3, "is_polar": false, "nearest_neighbours_Å": {"Nb–C": 2.15, "Nb–N": 2.32, "Nb–In": 3.07}, "neighbours": {"Nb1": "3 C at 2.20 Å, 3 N at 2.32 Å and 10 Nb (1 at 2.85, 3 at 2.99 and 6 at 3.16 Å) [NbC₃N₃ octahedron]", "Nb2": "3 C at 2.15 Å, 9 Nb (3 at 2.99 and 6 at 3.16 Å) and 3 In at 3.07 Å", "In": "6 Nb at 3.07 Å and 6 In at 3.16 Å [anticuboctahedron]", "C": "6 Nb (3 at 2.15 and 3 at 2.20 Å)", "N": "6 Nb at 2.32 Å"}, "lowest_mixture_of_other_formulas": [{"formula": "Nb3InC2", "space_group": "P6_3/mmc", "share_of_atoms": 0.75, "formation_energy_eV_per_atom": -0.591, "structure_is_by_analogy": true}, {"formula": "NbN", "space_group": "P-62m", "share_of_atoms": 0.25, "formation_energy_eV_per_atom": -1.338, "structure_is_by_analogy": true}], "energy_above_that_mixture_meV_per_atom": 40}, "notes_on_the_results": {"notes": ["Through its 3 C and 3 N, Nb1 shares a face with 1 Nb, edges with 9 Nb, and corners with 9 Nb (Nb–N/C–Nb 134 to 178°). Through its 3 C, Nb2 shares edges with 3 Nb, and corners with 9 Nb (Nb–C–Nb 95 to 178°). That count leaves out In.", "The formation energy is relative to bcc Nb, tetragonal In, graphite and N₂ molecules.", "No lower state came from starting with parallel spins."]}, "run_times": {"relaxation_and_ground_state": ["The learned potential PET-MAD, first guess at the structure, which DFT may not use (8 atoms): 12 s on 4 vCPUs (AMD EPYC).", "r²SCAN single point, 5 runs (8 atoms): from 6 s (363 k-points, light settings) to 15 s (1,024 k-points) on 4 vCPUs (AMD EPYC), summing to 48 s.", "r²SCAN relaxation (8 atoms, 432 k-points, 5 steps): 30 s on 4 vCPUs (Intel Xeon).", "r²SCAN relaxation (8 atoms, 1,024 k-points, 3 steps): 9 s on 16 vCPUs (AMD EPYC).", "r²SCAN single point with band energies (8 atoms, 588 k-points, bands at 204 k-points): 23 s on 4 vCPUs (AMD EPYC).", "Together these used 9.9 vCPU-minutes."]}}